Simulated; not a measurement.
{"formula": "MnCl2", "space_group": "R-3m", "property": "relaxed structure and ground state", "method": {"name": "PBE0", "program": "dft", "in_general": "The crystal is relaxed with density functional theory in a plane-wave PAW code, using PBE0, a hybrid functional with a quarter of exact exchange, with spin. DFT starts from a learned potential's guess (PET-MAD or PET-OMat) where that lies near the starting structure, and from the starting structure too where the guess goes far. A few collinear magnetic orders are tried wherever a moment survives, and the relaxation keeps the starting symmetry unless such an order lowers it. All this is at 0 K, for perfectly ordered crystals, without zero-point energy, spin–orbit coupling, a Hubbard U or long-range dispersion forces. Here r²SCAN relaxes each crystal first and searches its magnetic orders. PBE0 then relaxes it again on a coarser k-mesh, and its energy is corrected to the usual mesh by the change that r²SCAN shows between the two. In HSE06, where we tested it, that leaves an error of about 2 meV per atom in an insulator, and up to 20 in a metal. Where both functionals give a crystal no moments and a gap of over 0.15 eV, and r²SCAN shows that the coarser mesh displaces its structure, that is corrected in the same way."}, "values": {"volume_Å3_per_atom": 26.41, "density_g_per_cm3": 2.64, "formation_energy_eV_per_atom": -1.637, "band_gap_eV": 6.05, "least_direct_gap_eV": 6.06, "magnetic_order": "antiferromagnetic", "net_spin_moment_μB_per_formula_unit": 0.0, "largest_atomic_spin_moment_μB": 4.51}, "structure": {"cell": {"a": 3.714, "c": 19.9}, "sites": [["Mn", "3a", 0, 0, 0], ["Cl", "6c", 0, 0, 0.264]], "relaxed_in": "PBE0", "starting_structure": "a calculated one from the Alexandria database", "before_relaxation": {"space_group": "R-3m", "cell": {"a": 3.71, "c": 19.604}, "sites": [["Mn", "3a", 0, 0, 0], ["Cl", "6c", 0, 0, 0.263]]}}, "notes_on_the_results": {"notes": ["Relaxed MnCl₂: space group R-3m, 3 atoms in the primitive cell, 26.41 Å³ per atom, 2.64 g/cm³", "Neighbours: Mn has 6 Cl at 2.55 Å [MnCl₆ octahedron, angles 87 to 93°]. Cl has 3 Mn at 2.55 Å. The shortest Mn–Mn distance is 3.71 Å.", "The strongest bonds, judged by their lengths, form layers, and the shortest contact between those is Cl–Cl at 4.43 Å.", "Formation energy: −1.637 eV per atom, from antiferromagnetic δ-Mn (space group Im-3m, not its usual form) and Cl₂ molecules.", "Magnetism: undecided, since PBE0 can't rank its best parallel and opposed orders. The results here are for the one that is antiferromagnetic, with no net moment. Spins are opposed in 2/3 of the Mn–Mn pairs at 3.71 Å. The spins form (110) layers 1.9 Å apart, two up and two down. The moments within atomic spheres, whose radii are about 0.4 of each atom's shortest bond and so grow with it, are Mn ±4.51 μB. r²SCAN searched the magnetic orders from 11 collinear starts, and its best with opposed spins was then relaxed in PBE0, as were parallel spins. In PBE0 it lies 1.5 meV per Mn below them, give or take 12 on these k-meshes, which is too little to rank them. The order that can't be ranked against this one has a net moment. So that difference isn't given as the energy between orders. In r²SCAN itself, the best order with opposed spins lies 2.5 meV per Mn below parallel spins.", "r²SCAN had relaxed the crystal to 23.81 Å³ per atom.", "Band gap (PBE0): 6.05 eV, indirect. The least direct gap is 6.06 eV. That is in the zone of the magnetic cell, which is 4 times as large as the crystal's primitive cell and folds its bands. On this structure r²SCAN's gap is 3.42 eV, and its least direct gap is 3.43 eV."]}, "run_times": {"this_calculation": ["The learned potential PET-OMat, first guess at the structure, which DFT may not use (3 atoms): 12 s on 4 vCPUs (AMD EPYC).", "r²SCAN single point, 18 runs (spin-polarised): from 3 s (3 atoms, 108 k-points, light settings) to 16 s (12 atoms, 64 k-points, light settings) on 4 vCPUs, summing to 2.5 min.", "r²SCAN single point (12 atoms, 126 k-points, spin-polarised): 12 s on 16 vCPUs (AMD EPYC).", "r²SCAN relaxation, 6 runs (spin-polarised): from 11 s (3 atoms, 108 k-points, 2 steps) to 1.9 min (6 atoms, 72 k-points, 12 steps) on 4 vCPUs (Intel Xeon), summing to 3.7 min.", "r²SCAN relaxation, 2 runs (spin-polarised): 27 s (6 atoms, 256 k-points, 7 steps) and 82 s (12 atoms, 128 k-points, 5 steps) on 16 vCPUs.", "PBE0 single point, 4 runs (spin-polarised): from 16 s (3 atoms, 144 k-points) to 2.3 min (12 atoms, 36 k-points) on 16 vCPUs (AMD EPYC), summing to 5.1 min.", "PBEsol+U single point, 2 runs (spin-polarised): 4 s (3 atoms, 32 k-points) and 11 s (12 atoms, 8 k-points) on 4 vCPUs (Intel Xeon).", "PBE0 relaxation, 4 runs (spin-polarised): from 19 s (3 atoms, 49 k-points, 2 steps) to 18 min (12 atoms, 36 k-points, 9 steps) on 16 vCPUs (AMD EPYC), summing to 22 min.", "r²SCAN single point with band energies, 3 runs (12 atoms, 126 k-points, spin-polarised): from 9 s (bands at 22 k-points) to 14 s (bands at 89 k-points) on 16 vCPUs (AMD EPYC), summing to 32 s.", "PBE0 single point with band energies (12 atoms, 20 k-points, bands at 5 k-points, spin-polarised): 97 s on 16 vCPUs (AMD EPYC).", "Together these used 8.9 vCPU-hours."]}}